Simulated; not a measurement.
{"formula": "Bi2O2Se", "space_group": "C2/c", "property": "point defect", "of": {"defect": "interstitial Se"}, "method": {"name": "HSE06 supercell at one k-point, with the atoms held where r²SCAN+rVV10 left them after a search in PBEsol, and corrected for its size", "program": "VASP 6.6.1, with our DFT code for the band gap and the permittivities, and pydefect 0.10.1 for the correction"}, "notes": ["Charges from 0 to −2 were calculated, in a supercell of 50 atoms whose images lie 9.7 Å apart. There, at one mean-value k-point, away from Γ, VASP relaxed eleven defect structures with PBEsol, and then, with r²SCAN+rVV10, the best at each charge that the defect held. A relaxation stops, often at its first step in the second functional, once it is predicted to gain under 4 meV more in the first or 8 meV in the second, and that gain is counted. One that runs out of steps may have up to 50 meV left. The size correction (after Kumagai and Oba) uses a static permittivity of 26 to 99 by axis.", "Only its likeliest places were calculated, so a lower one may have been missed. Only the nearest neighbours are listed, so longer bonds may be left out.", "The remaining notes are on the crystal's structure and ground state.", "Without spin–orbit coupling, the gap in r²SCAN+rVV10 of a compound of Pb, Bi or Po can be far wider than the real one, as it is in PbTe and Bi₂Te₃.", "With spin–orbit coupling a gap in r²SCAN+rVV10 is usually too narrow, so it needn't be nearer the real one than the gap without."], "caution": "The crystal's structure or ground state is in some doubt; see the notes after the results.", "structure": {"cell": {"a": 9.985, "b": 6.789, "c": 6.963, "beta": 123.51}, "sites": [["Bi", "8f", 0.1355, 0.1845, 0.1679], ["O", "8f", 0.1146, 0.0965, 0.4808], ["Se", "4e", 0, 0.576, 0.25]], "relaxed_in": "r²SCAN+rVV10", "starting_structure": "a calculated one from the Alexandria database"}, "values": {"host_band_gap_eV": 1.61, "stable_charges": [0], "further_charges_may_be_stable": true, "transition_levels": []}, "ground_state": {"method": "r²SCAN+rVV10", "program": "our DFT code", "energy_above_hull_meV_per_atom": 127, "magnetic_order": "none"}, "repeats": [{"of": "the study of a defect in HSE06", "report": ["Our DFT code repeated one HSE06 run for each charge that counts, on the structure that was picked from VASP's runs, with its own PAW files. Counting from the valence-band top, it has no level in the gap. VASP's values are in brackets. The gap, the step from the supercell's k-point to the true valence-band top and the permittivity weren't repeated. Our DFT code's orbitals weren't examined, so VASP's runs decide which states count.", "VASP finds no donor level, and the states that our DFT code repeated give none. VASP finds no acceptor level, and the states that our DFT code repeated give none."], "run_times": {"this_calculation": ["Our DFT code, HSE06 single point, 3 runs (1 k-point): from 47 s (51 atoms) to 2.4 min (51 atoms, spin-polarised, charged cell) on 16 vCPUs (Intel Xeon), summing to 4.8 min.", "pydefect, finite-size charge corrections: 2 s on 4 vCPUs (AMD EPYC).", "Our DFT code, r²SCAN+rVV10 single point with band energies (10 atoms, 100 k-points, bands at 26 k-points): 17 s on 4 vCPUs (Intel Xeon).", "Together these used 79 vCPU-minutes."]}}], "notes_on_the_results": {"notes": ["VASP then ran HSE06 on two of the defect's structures and on the perfect cell, with the atoms held. Those are the states that were stable in r²SCAN or might become so, and the hybrid hasn't tested any other charge. The valence-band top is the perfect cell's highest level, moved by r²SCAN's step from its k-point to the true top, and the gap of 1.6 eV is HSE06's by our DFT code. These values leave out spin–orbit coupling, which narrows the ground state's gap by 0.18 eV.", "The defect is neutral at every Fermi level, with no level found in the gap. No positive state was found to be stable in the gap. No negative state was found to be stable in the gap (though the crossing (0/−1) lies only 0.04 eV inside the conduction band).", "Counting from the valence-band top, the study from r²SCAN+rVV10's energies, in the same gap, has no level in the gap.", "At a charge of 0, it has 2 Se at 2.38 to 2.78 Å and 1 Bi at 2.82 Å, and one Se atom has moved 1.1 Å away from it.", "No run was made at a positive charge, since the search stops where PBEsol shows no level of the defect's own for more holes, so such a state isn't ruled out.", "The remaining notes are on the crystal's structure and ground state.", "The crystal lies 127 meV per atom above another structure of this formula, one from the Materials Project in space group I4/mmm."], "on_the_method": {"known_error": "This sort of defect wasn't checked systematically, but donors' levels deeper than 0.1 eV were 0.3 eV from measured ones on average, and anion vacancies' 0.5 eV."}}, "run_times": {"this_property": ["Our DFT code, r²SCAN single point, 2 runs (10 atoms): 6 s (48 k-points) and 16 s (6×6×6 k-mesh) on 4 vCPUs (AMD EPYC).", "Our DFT code, r²SCAN single point with band energies, 3 runs (10 atoms, 48 k-points): from 7 s (bands at 48 k-points) to 12 s (bands at 98 k-points) on 4 vCPUs (AMD EPYC), summing to 26 s.", "Our DFT code, HSE06 single point with band energies (10 atoms, 80 k-points, bands at 8 k-points): 2.4 min on 16 vCPUs (AMD EPYC).", "Our DFT code, r²SCAN single point with band energies (10 atoms, 100 k-points, bands at 4 k-points): 19 s on 4 vCPUs (AMD EPYC).", "Our DFT code, r²SCAN DFPT Γ-point phonons, permittivity and Born charges with their ground state (10 atoms, 80 k-points, further k-points of its own for the field's response): 72 s on 16 vCPUs (AMD EPYC).", "pydefect, finite-size charge corrections, 5 runs: 2 to 3 s each on 4 vCPUs, summing to 12 s.", "Its runs, timed or not, include those on the perfect crystal, and the semilocal search for the defect's structures."]}}